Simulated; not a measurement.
{"formula": "RbZnSbCl6", "space_group": "P312", "property": "spin–orbit splittings at the band edges", "method": {"name": "r²SCAN with spin–orbit coupling", "program": "dft", "known_error": "In our tests on 11 semiconductors with no atom heavier than tellurium, r²SCAN's split-off energies were typically 5% under the measured ones (in Carrier and Wei, arXiv:cond-mat/0403409), while its gaps are usually too narrow, and its spin splittings have had only one test against measurement (Sakano et al., arXiv:1205.3005)."}, "notes": ["The bands, and so the gap, were made self-consistent with spin–orbit coupling, with no atom moved.", "Coordinates of k are in the reciprocal axes of the conventional cell.", "The remaining notes are on the crystal's structure and ground state.", "The gap of a halide in r²SCAN+rVV10 is typically 25 to 35% too narrow, by our tests.", "With spin–orbit coupling a gap in r²SCAN+rVV10 is usually too narrow, so it needn't be nearer the real one than the gap without."], "caution": "Some of these results are doubtful; see the notes after them.", "structure": {"cell": {"a": 6.649, "c": 7.121}, "sites": [["Rb", "1a", 0, 0, 0], ["Zn", "1d", "1/3", "2/3", 0.5], ["Sb", "1f", "2/3", "1/3", 0.5], ["Cl", "6l", 0.0225, 0.3801, 0.2956]], "relaxed_in": "r²SCAN+rVV10", "starting_structure": "a calculated one from the Alexandria database"}, "values": {"r²SCAN_gap_without_the_coupling_eV": 3.7, "r²SCAN_gap_with_the_coupling_eV": 3.46, "valence_top_at": "near k = (0.65, −0.31, 0.29)", "conduction_bottom_at": "near k = (0.67, −0.33, 0.21)", "valence_spin_splitting_meV": 15, "conduction_spin_splitting_meV": 470}, "ground_state": {"method": "r²SCAN+rVV10", "program": "dft", "energy_above_hull_meV_per_atom": 58, "magnetic_order": "none"}, "notes_on_the_results": {"notes": ["Without the coupling, the conduction edge at A has three levels within 519 meV. With it, the second pair of levels there lies 613 meV higher than the first, and the third 869 meV higher. The closest fit to one threefold level has a split-off energy of 572 meV. That doesn't count as a value, since levels so far apart may be unrelated, and fit by chance.", "Without the coupling, the valence edge isn't a threefold level that lies clear of the other bands, so it gets no split-off energy.", "Spins at the valence edge: the band's two branches lie 15 meV apart. The edge is a valley away from the k-points at which time reversal makes them meet, so it has no linear coefficient.", "Spins at the conduction edge: the next level's spin isn't opposed to the edge's. The edge and the nearest level with an opposed spin lie 473 meV apart, with their spins along [0 0 1]. The edge is a valley away from the k-points at which time reversal makes them meet, so it has no linear coefficient. Of such points the band comes nearest to the edge at A, 64 meV higher, near which its branches part by 2αk, with α of 0.21 eV Å across [0 0 1] and next to nothing along it."]}, "run_times": {"this_property": ["r²SCAN single point, 2 runs (9 atoms): 11 s (4×4×4 k-mesh) and 17 s (150 k-points) on 4 vCPUs (Intel Xeon).", "r²SCAN single point with band energies, 2 runs (9 atoms, 4×4×4 k-mesh): 15 s (bands at 15 k-points) and 30 s (bands at 55 k-points) on 4 vCPUs (Intel Xeon).", "r²SCAN+SOC single point with band energies (9 atoms, 4×4×4 k-mesh, with a search for the band edges over many further k-points): 47 s on 16 vCPUs (Intel Xeon).", "Together these used 17 vCPU-minutes."]}}